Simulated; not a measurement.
{"formula": "TlSbF6", "space_group": "R-3m", "property": "band gap under pressure", "method": {"name": "r²SCAN, from cells of slightly less and more volume with the shape and atoms relaxed, at 0 K", "program": "dft", "known_error": "In our tests of r²SCAN on nine mostly stiff crystals without moments, the gap's dE/d ln V was on average 1.0 eV from the measured one and its dE/dP 7 meV per GPa, though a soft crystal's error per GPa can be many times that."}, "notes": ["The slopes leave out spin–orbit coupling, which can change them.", "The remaining notes are on the crystal's structure and ground state.", "A real form can lie above another if it is made at high pressure or temperature. DFT can also misrank two forms, as r²SCAN puts rutile above anatase, and hcp Co above bcc.", "Without spin–orbit coupling, the gap in r²SCAN of a halide of Tl or Pb is typically about 10% too narrow."], "caution": "The crystal's structure or ground state is in some doubt; see the notes after the results.", "structure": {"cell": {"a": 7.754, "c": 7.717}, "sites": [["Tl", "3a", 0, 0, 0], ["Sb", "3b", 0, 0, 0.5], ["F", "18h", 0.114, 0.886, 0.6451]], "relaxed_in": "r²SCAN", "starting_structure": "a calculated one from the Materials Project"}, "values": {"gap_slope_with_pressure_meV_per_GPa": -247, "gap_slope_with_log_volume_eV": 5.18, "least_direct_gap_slope_with_log_volume_eV": 4.54, "hydrostatic_bulk_modulus_GPa": 20.9}, "ground_state": {"method": "r²SCAN", "program": "dft", "energy_above_hull_meV_per_atom": 6, "band_gap_eV": 4.92, "band_gap_with_spin_orbit_eV": 4.86, "magnetic_order": "none"}, "notes_on_the_results": {"notes": ["With 2% less and more volume (steps of 0.02 in ln V), and the shape and atoms relaxed, the pressure changes by +0.45 and −0.39 GPa, which is a bulk modulus of 20.9 GPa. Each 1% of volume changes a by 0.29% and c by 0.43%.", "The r²SCAN gap changes by −104 meV when squeezed and by +103 meV when stretched, so dE/d ln V is 5.18 eV and dE/dP is −247.2 meV per GPa.", "The least direct gap changes by −91 meV when squeezed and by +91 meV when stretched, so its dE/d ln V is 4.54 eV and its dE/dP is −216.9 meV per GPa.", "The remaining notes are on the crystal's structure and ground state.", "The crystal lies 6 meV per atom above another structure of this formula, one built by analogy with a form of TlAsF₆, in space group R-3."]}, "run_times": {"this_property": ["r²SCAN relaxation in a fixed cell, 5 runs (8 atoms, 7×7×7 k-mesh): from 4 s (1 step) to 10 s (4 steps) on 16 vCPUs (AMD EPYC), summing to 34 s.", "r²SCAN single point with band energies, 3 runs (8 atoms, bands at 45 k-points): from 4 s to 10 s (both of those: 80 k-points) on 4 vCPUs, summing to 24 s.", "Together these used 11 vCPU-minutes."]}}